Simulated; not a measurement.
{"subject": "A step of wet etching: the Si–Si bond of SiH(OSiH₃)₂–SiH₃, attacked in water by HF, with 3 further water molecules", "context": "The cluster is a free molecule that stands for one site of silicon's native oxide, with no lattice to hold it. The etchant is met in dilute HF. Clusters and etchants are crossed systematically, so this needn't be a workable etch, and one step's rate isn't a film's etch rate.", "cluster_smiles": "[SiH3]O[SiH:1](O[SiH3])[SiH3:2]", "etchant_smiles": "[FH:3]", "numbered_atoms": "1 is the centre, 2 leaves it, and 3 or an atom like it attacks. Protons on N, O, S and halogens are free to move, so the names are of the starting forms.", "total_charge": 0, "method": {"search": "A learned potential (OrbMol-v2), with a correction for the solvent that we fitted to DFT, searched at random for the complexes, intermediates and saddles, with protons passing directly or by way of the other molecules. It kept only paths on which the named etchant breaks the named bond, though a water may bind the centre too, and which leave the cluster's other bonds whole. So an attack by another of the molecules, on another bond or on a capping group may be faster. Most of that search ran on a quicker network that we taught to copy the potential, which then refined the lowest. All structures are closed shells, so no path by way of radicals, or of the solid's own electrons and holes, was searched.", "structures_and_vibrations": "B3LYP-D4 in PySCF, in a C-PCM continuum of water with SMD's radii (but at least 2 Å for metals), then converged the lowest candidates, followed each saddle downhill to both its ends by relaxations in short steps, and gave the vibrations, by differences of its forces. Its basis is def2-SVP on H to F, and def2-TZVP on heavier atoms without the main groups' f functions, with diffuse functions on N, chalcogens and halogens. Every structure, vibration and energy here is from DFT or beyond. ", "energies": "Final energies are single points by PySCF, in the def2-TZVPD basis with density fitting, in SMD's continuum of water at 25 °C, with SMD18's radii for Br and I and at least 2 Å for each metal. Elements past Kr have def2's scalar-relativistic core potentials, and there is no other relativity, no spin–orbit coupling and no counterpoise correction. The second continuum is C-PCM, with 1.2 times the van der Waals radii (1.32 Å for H, and at least 2.4 Å for metals) and no surface tensions. The values in a vacuum are on the same structures. There most ions with two or more negative charges don't bind their last electrons, which only the basis holds in. CCSD(T) is a composite estimate of its basis limit in a vacuum, with ωB97M-V's solvation energy added: Hartree–Fock in quadruple zeta, MP2's correlation extrapolated from triple and quadruple zeta (both by PySCF), and Psi4's DLPNO-CCSD(T) less its local MP2 in triple zeta, with its normal cut-offs, but for a tight one on pairs and looser ones on triples. The bases are jun-cc-pV(n+d)Z for H, B to F and Al to Cl, cc-pwCVnZ for the d block, and aug-cc-pwCVnZ less its highest diffuse shell for the heavier p block, with core potentials from Cu on. The d block's outer cores and the heavier p block's d shells are correlated, and other cores are frozen. On 14 small reactions of ours, the local approximation was 0.014 eV (0.6% of their mean size) from canonical CCSD(T) on average, and at most 0.04 eV (3%), and bound every complex a little too weakly.", "charges_and_bond_orders": "Charges, Wiberg's bond orders (both in intrinsic atomic orbitals) and frontier levels are ωB97M-V's in SMD. Atoms are numbered by their lines in that point's own structure, and angles are in degrees.", "free_energies": "A free energy adds to each method's energy the zero-point and thermal terms of a rigid rotor and harmonic oscillator, with Grimme's free-rotor entropy for soft modes, at 1 mol/L. Each state is the lowest arrangement that was found for it, with no symmetry number or entropy of conformers, so values are for one bond. Changes of conformer and of hydrogen bonds, the moves of protons away from an intermediate's centre or within the reactants' and products' complexes, and a metal's uptake of water are all taken to be fast.", "barriers_and_rates": "The barrier is the largest rise in free energy along the path, from the separate reactants, their complex, or any intermediate that is reached before that rise's top. B3LYP-D4, with estimated thermal terms, judges which minima off the path are so reached. But where such a minimum seemed deep enough to raise the barrier, and its way in lay within about 30 kJ/mol of that top, ωB97M-V at 25 °C settles it for all methods. Every method's barrier is along the path that is lowest by ωB97M-V, which needn't be its own lowest. Rates are Eyring's, with no tunnelling or recrossing. The continuum is that of pure water at 25 °C at every temperature, which is a rough stand-in for a hot or concentrated bath, and its own entropy is counted in the energy. Bringing molecules together costs a gas's entropy here, so a barrier from the separate reactants probably grows too fast with temperature, by roughly 15 kJ/mol in 100 K, and these rates give no reliable activation energy."}, "known_errors": "These calculations missed their check against measurements, in every method. On 31 measured rates of molecules in water, ωB97M-V's barriers are 13 kJ/mol (17%) off on average, which is over a hundredfold in rate. It orders 49 of 53 clearly different pairs of molecules' rates rightly, but its differences are about as far off as the measured ones are large. Against 19 etch rates of Si, Ge and their compounds, each taken as one site's barrier, it's 27 kJ/mol (30%) off, and orders only 16 of 21 clear pairs rightly, so it doesn't predict selectivities. Its 22 activation energies are 30 kJ/mol (51%) too low on average. No molecule tested an oxidation, fluoride's attack on Si, or any bond of Si or Ge but Si–O, and nothing tested HfO₂, ZrO₂, a low-k film or any III–V compound but AlN. For Si–Si and Si–H bonds, ωB97M-V's barriers are 4 kJ/mol (5%) off on average against five etch rates of silicon, in baths with no oxidant. In our own tests, three new searches in place of the one, with an earlier and less thorough way of following them up, moved 102 barriers by 4 kJ/mol (6%) on average, 13 of them by over 10, and by at most 26. Converging and vibrating the structures again in a triple-zeta basis on every atom moved 21 smaller cases' barriers by 1.2 kJ/mol (1.4%) on average, and by at most 4. The forces leave out the grid's response. Adding it, on a finer grid, moved 34 structures' free energies by 0.3 kJ/mol on average (0.4% of a typical barrier), and by at most 3.", "separate_reactants": {"about": "The zero of every level is the cluster alone at 1 mol/L, and the etchant together with its waters at 1 mol/L, each in the continuum.", "cluster": {"centre": "Si3", "centre's_charge": 1.24, "centre's_neighbours": [{"atoms": "Si3–Si4", "group": "SiH₃, which leaves", "length_ang": 2.351, "bond_order": 0.93, "charge": 0.31}, {"atoms": "Si3–O2", "group": "O(Si)", "length_ang": 1.641, "bond_order": 0.73, "charge": -1.01, "hydrogen_bonds_accepted": 0, "angle_from_the_leaving_atom": 110}, {"atoms": "Si3–O5", "group": "O(Si)", "length_ang": 1.641, "bond_order": 0.73, "charge": -1.01, "hydrogen_bonds_accepted": 0, "angle_from_the_leaving_atom": 110}, {"atoms": "Si3–H10", "group": "H", "length_ang": 1.479, "bond_order": 0.88, "charge": -0.18, "angle_from_the_leaving_atom": 114}], "highest_filled_eV": -9.711, "lowest_empty_eV": 0.897}, "etchant_with_its_waters": {"molecules": "HF + 3 H₂O", "highest_filled_eV": -11.694}}, "mechanism": "associative: the centre takes a new group, and the bond breaks afterwards", "lowest_path_found": [{"point": "the reactants' complex", "molecules": "Si₄H₁₀O₂ + HF + 3 H₂O", "free_energy_at_25_C_kJ_per_mol": {"ωB97M-V": 36.4, "PBE0-D3(BJ)": 34.9, "r²SCAN-D4": 34.4, "LC-ωPBE-D3(BJ)": 36.6, "ωB97M-V in C-PCM": 41.0}, "energy_without_thermal_terms_by_ωB97M-V_kJ_per_mol": -22.3, "centre": "Si3", "centre's_charge": 1.2, "centre's_neighbours": [{"atoms": "Si3–Si6", "group": "SiH₃, which leaves", "length_ang": 2.352, "bond_order": 0.93, "charge": 0.33}, {"atoms": "Si3–O2", "group": "O(Si)", "length_ang": 1.657, "bond_order": 0.71, "charge": -1.0, "hydrogen_bonds_accepted": 1, "angle_from_the_leaving_atom": 111}, {"atoms": "Si3–O4", "group": "O(Si)", "length_ang": 1.65, "bond_order": 0.73, "charge": -1.0, "hydrogen_bonds_accepted": 1, "angle_from_the_leaving_atom": 110}, {"atoms": "Si3–H14", "group": "H", "length_ang": 1.477, "bond_order": 0.89, "charge": -0.17, "angle_from_the_leaving_atom": 114}], "imaginary_modes_counted_as_real_per_cm": ["18i"]}, {"point": "saddle 1", "what": "Between the two ends of its descents, Si3–F7 forms, H21 moves from F7 to O8 and H22 moves from O8 to O10.", "unstable_mode_per_cm": "515i", "that_mode_mostly_changes": ["O10–H22", "O8–H22"], "free_energy_at_25_C_kJ_per_mol": {"ωB97M-V": 48.6, "PBE0-D3(BJ)": 52.5, "r²SCAN-D4": 42.1, "LC-ωPBE-D3(BJ)": 50.3, "ωB97M-V in C-PCM": 60.1}, "energy_without_thermal_terms_by_ωB97M-V_kJ_per_mol": -11.7, "centre": "Si3", "centre's_charge": 1.24, "centre's_neighbours": [{"atoms": "Si3–Si6", "group": "SiH₃, which leaves", "length_ang": 2.353, "bond_order": 0.91, "charge": 0.29}, {"atoms": "Si3–O2", "group": "O(Si)", "length_ang": 1.67, "bond_order": 0.69, "charge": -1.0, "hydrogen_bonds_accepted": 0, "angle_from_the_leaving_atom": 116}, {"atoms": "Si3–O4", "group": "O(Si)", "length_ang": 1.759, "bond_order": 0.54, "charge": -1.02, "hydrogen_bonds_accepted": 1, "angle_from_the_leaving_atom": 96}, {"atoms": "Si3–F7", "group": "F", "length_ang": 1.935, "bond_order": 0.31, "charge": -0.63, "hydrogen_bonds_accepted": 1, "angle_from_the_leaving_atom": 83}, {"atoms": "Si3–H14", "group": "H", "length_ang": 1.48, "bond_order": 0.86, "charge": -0.21, "angle_from_the_leaving_atom": 125}], "other_changing_bonds": [{"atoms": "F7–H21", "length_ang": 1.536, "bond_order": 0.15}, {"atoms": "O8–H22", "length_ang": 1.204, "bond_order": 0.42}, {"atoms": "O10–H22", "length_ang": 1.216, "bond_order": 0.41}]}, {"point": "intermediate 1", "what": "an adduct", "molecules": "Si₄H₁₀O₂F⁻ + H₃O⁺ + 2 H₂O", "free_energy_at_25_C_kJ_per_mol": {"ωB97M-V": 48.5, "PBE0-D3(BJ)": 50.5, "r²SCAN-D4": 43.4, "LC-ωPBE-D3(BJ)": 49.2, "ωB97M-V in C-PCM": 57.9}, "energy_without_thermal_terms_by_ωB97M-V_kJ_per_mol": -16.8, "centre": "Si3", "centre's_charge": 1.24, "centre's_neighbours": [{"atoms": "Si3–Si6", "group": "SiH₃, which leaves", "length_ang": 2.356, "bond_order": 0.91, "charge": 0.3}, {"atoms": "Si3–O2", "group": "O(Si)", "length_ang": 1.859, "bond_order": 0.45, "charge": -0.97, "hydrogen_bonds_accepted": 1, "angle_from_the_leaving_atom": 93}, {"atoms": "Si3–O4", "group": "O(Si)", "length_ang": 1.698, "bond_order": 0.65, "charge": -0.99, "hydrogen_bonds_accepted": 1, "angle_from_the_leaving_atom": 119}, {"atoms": "Si3–F7", "group": "F", "length_ang": 1.762, "bond_order": 0.44, "charge": -0.66, "hydrogen_bonds_accepted": 0, "angle_from_the_leaving_atom": 88}, {"atoms": "Si3–H14", "group": "H", "length_ang": 1.481, "bond_order": 0.86, "charge": -0.2, "angle_from_the_leaving_atom": 124}]}, {"point": "saddle 2", "what": "Between the two ends of its descents, Si3–Si6 breaks.", "unstable_mode_per_cm": "72i", "that_mode_mostly_changes": ["Si3–Si6"], "free_energy_at_25_C_kJ_per_mol": {"ωB97M-V": 89.1, "PBE0-D3(BJ)": 90.9, "r²SCAN-D4": 83.9, "LC-ωPBE-D3(BJ)": 100.6, "ωB97M-V in C-PCM": 104.9}, "energy_without_thermal_terms_by_ωB97M-V_kJ_per_mol": 25.4, "centre": "Si3", "centre's_charge": 1.56, "centre's_neighbours": [{"atoms": "Si3–Si6", "group": "SiH₃, which leaves", "length_ang": 2.86, "bond_order": 0.41, "charge": -0.14}, {"atoms": "Si3–O2", "group": "O(Si)", "length_ang": 1.636, "bond_order": 0.72, "charge": -1.01, "hydrogen_bonds_accepted": 0, "angle_from_the_leaving_atom": 90}, {"atoms": "Si3–O4", "group": "O(Si)", "length_ang": 1.66, "bond_order": 0.68, "charge": -1.0, "hydrogen_bonds_accepted": 1, "angle_from_the_leaving_atom": 92}, {"atoms": "Si3–F7", "group": "F", "length_ang": 1.672, "bond_order": 0.53, "charge": -0.63, "hydrogen_bonds_accepted": 0, "angle_from_the_leaving_atom": 167}, {"atoms": "Si3–H14", "group": "H", "length_ang": 1.474, "bond_order": 0.82, "charge": -0.2, "angle_from_the_leaving_atom": 72}]}, {"point": "intermediate 2", "what": "an intermediate with the bond broken and a new group on the centre", "molecules": "Si₃H₇O₂F + SiH₃⁻ + H₃O⁺ + 2 H₂O", "free_energy_at_25_C_kJ_per_mol": {"ωB97M-V": 64.7, "PBE0-D3(BJ)": 70.4, "r²SCAN-D4": 62.7, "LC-ωPBE-D3(BJ)": 81.2, "ωB97M-V in C-PCM": 77.4}, "energy_without_thermal_terms_by_ωB97M-V_kJ_per_mol": 13.4, "centre": "Si3", "centre's_charge": 1.74, "centre's_neighbours": [{"atoms": "Si3–Si6", "group": "SiH₃, which leaves", "length_ang": 4.072, "bond_order": 0, "charge": -0.26}, {"atoms": "Si3–O2", "group": "O(Si)", "length_ang": 1.601, "bond_order": 0.78, "charge": -1.01, "hydrogen_bonds_accepted": 0, "angle_from_the_leaving_atom": 71}, {"atoms": "Si3–O4", "group": "O(Si)", "length_ang": 1.635, "bond_order": 0.72, "charge": -1.0, "hydrogen_bonds_accepted": 1, "angle_from_the_leaving_atom": 69}, {"atoms": "Si3–F7", "group": "F", "length_ang": 1.615, "bond_order": 0.62, "charge": -0.58, "hydrogen_bonds_accepted": 0, "angle_from_the_leaving_atom": 171}, {"atoms": "Si3–H14", "group": "H", "length_ang": 1.462, "bond_order": 0.85, "charge": -0.19, "angle_from_the_leaving_atom": 82}]}, {"point": "saddle 3", "what": "Between the two ends of its descents, H23 moves from O8 to O9 and H25 moves from O9 to Si6.", "unstable_mode_per_cm": "263i", "that_mode_mostly_changes": ["O9–H23", "O8–H23"], "free_energy_at_25_C_kJ_per_mol": {"ωB97M-V": 61.1, "PBE0-D3(BJ)": 66.5, "r²SCAN-D4": 58.0, "LC-ωPBE-D3(BJ)": 77.5, "ωB97M-V in C-PCM": 72.9}, "energy_without_thermal_terms_by_ωB97M-V_kJ_per_mol": 14.1, "note": "By ωB97M-V, with the thermal terms, it lies under a neighbouring minimum, and so is no barrier from that side.", "centre": "Si3", "centre's_charge": 1.74, "centre's_neighbours": [{"atoms": "Si3–Si6", "group": "SiH₃, which leaves", "length_ang": 4.071, "bond_order": 0, "charge": -0.24}, {"atoms": "Si3–O2", "group": "O(Si)", "length_ang": 1.6, "bond_order": 0.78, "charge": -1.01, "hydrogen_bonds_accepted": 0, "angle_from_the_leaving_atom": 71}, {"atoms": "Si3–O4", "group": "O(Si)", "length_ang": 1.634, "bond_order": 0.72, "charge": -1.0, "hydrogen_bonds_accepted": 1, "angle_from_the_leaving_atom": 69}, {"atoms": "Si3–F7", "group": "F", "length_ang": 1.615, "bond_order": 0.62, "charge": -0.58, "hydrogen_bonds_accepted": 0, "angle_from_the_leaving_atom": 172}, {"atoms": "Si3–H14", "group": "H", "length_ang": 1.462, "bond_order": 0.85, "charge": -0.19, "angle_from_the_leaving_atom": 81}], "other_changing_bonds": [{"atoms": "Si6–H25", "length_ang": 2.179, "bond_order": 0.26}, {"atoms": "O8–H23", "length_ang": 1.139, "bond_order": 0.49}, {"atoms": "O9–H23", "length_ang": 1.293, "bond_order": 0.35}, {"atoms": "O9–H25", "length_ang": 1.047, "bond_order": 0.63}]}, {"point": "the products' complex", "molecules": "Si₃H₇O₂F + SiH₄ + 3 H₂O", "free_energy_at_25_C_kJ_per_mol": {"ωB97M-V": -108.1, "PBE0-D3(BJ)": -77.9, "r²SCAN-D4": -93.5, "LC-ωPBE-D3(BJ)": -92.2, "ωB97M-V in C-PCM": -102.2}, "energy_without_thermal_terms_by_ωB97M-V_kJ_per_mol": -153.1, "centre": "Si3", "centre's_charge": 1.74, "centre's_neighbours": [{"atoms": "Si3–Si6", "group": "SiH₄, which leaves", "length_ang": 4.061, "bond_order": 0, "charge": 0.57}, {"atoms": "Si3–O2", "group": "O(Si)", "length_ang": 1.605, "bond_order": 0.76, "charge": -1.01, "hydrogen_bonds_accepted": 0}, {"atoms": "Si3–O4", "group": "O(Si)", "length_ang": 1.614, "bond_order": 0.75, "charge": -1.01, "hydrogen_bonds_accepted": 0}, {"atoms": "Si3–F7", "group": "F", "length_ang": 1.62, "bond_order": 0.61, "charge": -0.59, "hydrogen_bonds_accepted": 0}, {"atoms": "Si3–H14", "group": "H", "length_ang": 1.463, "bond_order": 0.85, "charge": -0.2}]}], "barrier": {"at_25_C_kJ_per_mol": {"ωB97M-V": 89.1, "PBE0-D3(BJ)": 90.9, "r²SCAN-D4": 83.9, "LC-ωPBE-D3(BJ)": 100.6, "ωB97M-V in C-PCM": 104.9}, "range_over_the_methods_kJ_per_mol": 21.0, "that_range_as_percent_of_ωB97M-V's_barrier": 24, "by_ωB97M-V_it_runs": "from the separate reactants to saddle 2", "its_parts_by_ωB97M-V_kJ_per_mol": {"energy_in_a_vacuum": 96.7, "the_continuum": -71.3, "zero_point_energy": 6.2, "thermal_enthalpy": -2.0, "minus_T_times_entropy": 59.5}, "the_same_rise_by_the_structures'_B3LYP-D4_kJ_per_mol": 112.0}, "rates": [{"celsius": 25, "barrier_by_ωB97M-V_kJ_per_mol": 89.1, "log10_of_the_rate_per_second_with_1_mol_per_L_of_etchant": {"ωB97M-V": -2.8, "PBE0-D3(BJ)": -3.1, "r²SCAN-D4": -1.9, "LC-ωPBE-D3(BJ)": -4.8, "ωB97M-V in C-PCM": -5.6}, "log10_of_the_dilute_rate_constant_from_the_separate_reactants_by_ωB97M-V_L_per_mol_s": -2.8}, {"celsius": 80, "barrier_by_ωB97M-V_kJ_per_mol": 99.9, "log10_of_the_rate_per_second_with_1_mol_per_L_of_etchant": {"ωB97M-V": -1.9, "PBE0-D3(BJ)": -2.2, "r²SCAN-D4": -1.1, "LC-ωPBE-D3(BJ)": -3.6, "ωB97M-V in C-PCM": -4.2}}], "another_path": {"mechanism": "associative: the centre takes a new group, and the bond breaks afterwards", "points": ["the reactants' complex", "saddle 1", "intermediate 1", {"point": "saddle 4", "what": "Between the two ends of its descents, Si3–Si6 breaks, H21 moves from O9 to O8 and H22 moves from O8 to Si6.", "unstable_mode_per_cm": "127i", "that_mode_mostly_changes": ["Si3–Si6"], "free_energy_at_25_C_kJ_per_mol": {"ωB97M-V": 89.1, "PBE0-D3(BJ)": 91.8, "r²SCAN-D4": 84.5, "LC-ωPBE-D3(BJ)": 103.2, "ωB97M-V in C-PCM": 103.7}, "energy_without_thermal_terms_by_ωB97M-V_kJ_per_mol": 27.6, "centre": "Si3", "centre's_charge": 1.6, "centre's_neighbours": [{"atoms": "Si3–Si6", "group": "SiH₃, which leaves", "length_ang": 2.972, "bond_order": 0.32, "charge": -0.18}, {"atoms": "Si3–O2", "group": "O(Si)", "length_ang": 1.631, "bond_order": 0.72, "charge": -1.01, "hydrogen_bonds_accepted": 0, "angle_from_the_leaving_atom": 88}, {"atoms": "Si3–O4", "group": "O(Si)", "length_ang": 1.649, "bond_order": 0.7, "charge": -1.0, "hydrogen_bonds_accepted": 1, "angle_from_the_leaving_atom": 92}, {"atoms": "Si3–F7", "group": "F", "length_ang": 1.662, "bond_order": 0.55, "charge": -0.61, "hydrogen_bonds_accepted": 0, "angle_from_the_leaving_atom": 165}, {"atoms": "Si3–H14", "group": "H", "length_ang": 1.467, "bond_order": 0.83, "charge": -0.18, "angle_from_the_leaving_atom": 67}], "other_changing_bonds": [{"atoms": "O8–H21", "length_ang": 1.451, "bond_order": 0.23}, {"atoms": "O9–H21", "length_ang": 1.055, "bond_order": 0.6}]}, "the products' complex"], "barrier_at_25_C_kJ_per_mol": {"ωB97M-V": 89.1, "PBE0-D3(BJ)": 91.8, "r²SCAN-D4": 84.5, "LC-ωPBE-D3(BJ)": 103.2, "ωB97M-V in C-PCM": 103.7}}, "net_reaction": {"about": "That bond's reaction with the neutral reagent, between separate molecules in the continuum with no explicit water, each at 1 mol/L but for water, which is pure. Against eight measured equilibria, ωB97M-V's net reactions are 28 kJ/mol (109%) too favourable for the four in which HF replaces a borate's OH, and 6 (47%) off on average for the rest. Against the NBS tables (Wagman et al., J. Phys. Chem. Ref. Data 11, Suppl. 2, 1982), ωB97M-V in SMD hydrates a lone HF 14 kJ/mol (43%) too weakly, and a water 4 kJ/mol (16%) too strongly, which by itself makes the side with HF too high.", "smiles": "F + [SiH3]O[SiH]([SiH3])O[SiH3] >> F[SiH](O[SiH3])O[SiH3] + [SiH4]", "free_energy_at_25_C_kJ_per_mol": {"ωB97M-V": -167.2, "PBE0-D3(BJ)": -143.8, "r²SCAN-D4": -162.8, "LC-ωPBE-D3(BJ)": -150.2, "CCSD(T)": -162.9, "ωB97M-V in C-PCM": -168.5}, "energy_without_thermal_terms_by_ωB97M-V_kJ_per_mol": -161.9}, "starts_in_the_search": 8393, "series": ["SiH–SiH₃, with SiH₃ or OSiH₃ on the centre, in which what changes is the number of OSiH₃ groups on the centre", "SiH(OSiH₃)₂–SiH₃ with each etchant"], "structures_ang": {"the separate cluster": ["Si -0.130 -2.521 0.706", "O -0.187 -1.541 -0.617", "Si -0.222 -0.019 -1.230", "Si -2.047 1.151 -0.322", "O 1.175 0.759 -0.861", "Si 2.127 1.476 0.278", "H 1.213 -2.439 1.330", "H -1.158 -2.097 1.688", "H -0.397 -3.907 0.261", "H -0.267 -0.149 -2.703", "H -3.322 0.463 -0.657", "H -2.097 2.537 -0.858", "H -1.918 1.218 1.158", "H 3.106 2.340 -0.419", "H 1.288 2.294 1.187", "H 2.836 0.436 1.060"], "the reactants' complex": ["Si -2.498 1.675 -0.696", "O -1.265 0.563 -0.590", "Si -0.878 -0.868 0.150", "O 0.379 -0.576 1.178", "Si 0.740 0.400 2.475", "Si -2.717 -1.723 1.341", "F 2.885 1.646 -0.171", "O 2.961 -1.184 -0.162", "O 1.182 1.431 -1.874", "O 2.023 -0.972 -2.762", "H -3.007 1.686 -2.085", "H -3.576 1.286 0.243", "H -1.952 3.003 -0.339", "H -0.357 -1.779 -0.889", "H 2.168 0.200 2.794", "H 0.472 1.813 2.126", "H -0.106 0.003 3.627", "H -3.887 -1.889 0.441", "H -2.346 -3.046 1.908", "H -3.080 -0.805 2.451", "H 2.147 1.588 -0.878", "H 2.133 -1.259 0.346", "H 3.164 -0.229 -0.108", "H 0.323 1.245 -1.446", "H 1.432 0.573 -2.316", "H 2.372 -1.192 -1.863", "H 1.288 -1.589 -2.902"], "saddle 1": ["Si -2.507 -1.560 -2.128", "O -1.188 -0.614 -1.862", "Si -0.201 -0.276 -0.559", "O 0.744 0.975 -1.356", "Si 0.388 2.076 -2.517", "Si -1.140 1.111 1.093", "F -1.088 -1.676 0.441", "O 0.416 -2.201 2.427", "O 2.510 1.273 0.739", "O 2.316 -0.705 2.470", "H -2.177 -3.004 -2.042", "H -3.604 -1.250 -1.179", "H -2.974 -1.264 -3.505", "H 0.990 -1.136 -0.373", "H -0.947 2.692 -2.290", "H 1.418 3.144 -2.476", "H 0.393 1.465 -3.871", "H -0.840 2.560 0.906", "H -2.625 0.974 1.114", "H -0.662 0.747 2.457", "H -0.211 -2.027 1.653", "H 1.346 -1.437 2.422", "H -0.099 -2.067 3.241", "H 2.341 2.130 1.162", "H 1.950 1.268 -0.075", "H 3.120 -1.233 2.327", "H 2.332 0.036 1.782"], "intermediate 1": ["Si 0.843 -1.029 -1.835", "O -0.123 0.135 -1.162", "Si -1.229 -0.094 0.315", "O 0.044 -0.882 1.115", "Si 0.046 -1.967 2.365", "Si -2.799 -1.381 -0.881", "F -2.267 -0.273 1.727", "O 2.300 0.768 1.325", "O 0.340 2.487 -1.722", "O 1.764 3.167 0.233", "H 0.985 -0.735 -3.282", "H 2.192 -1.043 -1.218", "H 0.218 -2.363 -1.659", "H -1.295 1.380 0.437", "H 1.395 -2.582 2.383", "H -0.193 -1.302 3.668", "H -0.971 -3.023 2.150", "H -2.955 -2.734 -0.271", "H -4.140 -0.731 -0.811", "H -2.489 -1.582 -2.324", "H 0.904 2.835 -0.907", "H 1.532 0.171 1.181", "H 3.035 0.347 0.854", "H 0.101 1.454 -1.499", "H -0.490 2.994 -1.753", "H 1.283 3.689 0.895", "H 1.970 2.295 0.675"], "saddle 2": ["Si 1.857 -0.396 2.246", "O 1.085 -0.991 0.926", "Si 0.966 -1.205 -0.691", "O -0.503 -0.807 -1.355", "Si -1.069 0.278 -2.477", "Si 2.015 1.418 -1.134", "F 0.658 -2.847 -0.636", "O -2.152 -0.105 1.979", "O -2.478 -1.893 0.258", "O -0.654 1.697 1.042", "H 0.932 -0.513 3.398", "H 3.083 -1.189 2.506", "H 2.226 1.025 2.049", "H 2.161 -1.319 -1.547", "H -2.449 -0.164 -2.786", "H -0.237 0.232 -3.701", "H -1.103 1.655 -1.940", "H 1.893 2.894 -0.795", "H 3.435 1.146 -0.677", "H 2.222 1.500 -2.633", "H -1.842 -1.632 -0.447", "H -2.312 -0.869 1.267", "H -1.524 0.620 1.568", "H -3.358 -1.862 -0.151", "H -1.698 -0.494 2.748", "H -1.171 2.397 0.614", "H 0.017 1.425 0.371"], "intermediate 2": ["Si 2.058 0.613 -1.540", "O 0.739 -0.377 -1.593", "Si -0.225 -1.630 -1.340", "O -1.274 -1.308 -0.127", "Si -1.896 -2.061 1.235", "Si 1.744 -0.714 2.105", "F -1.130 -1.782 -2.669", "O 0.107 2.053 1.644", "O -1.217 2.492 -2.301", "O -1.645 1.456 0.034", "H 1.699 1.867 -0.849", "H 3.169 -0.071 -0.844", "H 2.448 0.909 -2.939", "H 0.470 -2.902 -1.146", "H -3.354 -2.207 1.039", "H -1.612 -1.193 2.396", "H -1.254 -3.385 1.384", "H 1.424 -1.855 1.144", "H 3.259 -0.887 2.109", "H 1.456 -1.475 3.396", "H -0.983 1.808 -2.949", "H 0.672 1.198 1.802", "H -0.291 2.258 2.506", "H -0.466 3.107 -2.305", "H -1.583 0.477 -0.070", "H -0.864 1.742 0.753", "H -1.450 1.868 -0.878"], "saddle 3": ["Si 2.157 -0.248 1.447", "O 1.228 -1.185 0.459", "Si 0.604 -1.888 -0.837", "O -0.795 -1.157 -1.262", "Si -1.565 -0.598 -2.641", "Si 1.189 2.068 -1.600", "F 0.198 -3.386 -0.391", "O -1.904 0.062 1.017", "O -0.879 2.263 0.868", "O -1.079 -1.222 3.133", "H 2.862 -1.149 2.389", "H 3.142 0.505 0.641", "H 1.286 0.677 2.201", "H 1.528 -2.011 -1.963", "H -2.807 -1.382 -2.811", "H -0.666 -0.789 -3.800", "H -1.876 0.830 -2.434", "H 2.613 2.610 -1.576", "H 1.519 0.675 -2.124", "H 0.764 2.676 -2.933", "H -0.350 2.432 1.666", "H -1.589 -0.425 1.848", "H -1.414 1.090 0.973", "H -1.563 -0.443 0.244", "H -0.186 2.225 0.084", "H -1.813 -1.589 3.652", "H -0.605 -0.642 3.751"], "the products' complex": ["Si 2.025 0.988 -1.309", "O 0.718 0.008 -1.137", "Si -0.319 -1.215 -1.198", "O -0.809 -1.673 0.270", "Si -1.863 -1.522 1.534", "Si 2.182 -1.784 1.950", "F 0.487 -2.488 -1.793", "O 0.040 2.179 1.456", "O -1.527 2.324 -2.665", "O -1.977 1.236 -0.170", "H 2.907 0.443 -2.369", "H 1.554 2.338 -1.696", "H 2.767 1.053 -0.031", "H -1.425 -0.967 -2.123", "H -3.239 -1.308 1.033", "H -1.451 -0.406 2.411", "H -1.806 -2.793 2.292", "H 3.449 -1.825 2.723", "H 1.282 -2.862 2.427", "H 2.480 -1.978 0.512", "H -1.438 1.598 -3.303", "H 0.504 1.389 1.770", "H 1.530 -0.469 2.155", "H -0.662 2.763 -2.679", "H -1.856 1.648 -1.059", "H -0.686 1.828 0.887", "H -2.867 1.494 0.112"], "saddle 4": ["Si 1.706 1.306 -2.091", "O 1.313 0.234 -0.900", "Si 0.808 -1.301 -0.672", "O -0.757 -1.445 -0.175", "Si -1.569 -1.851 1.220", "Si 1.767 -1.067 2.132", "F 0.567 -1.737 -2.257", "O -0.008 1.709 1.438", "O -1.376 2.319 -0.569", "O -2.290 0.290 -1.739", "H 2.909 0.834 -2.818", "H 0.584 1.460 -3.046", "H 1.993 2.605 -1.442", "H 1.781 -2.340 -0.319", "H -2.943 -2.179 0.772", "H -1.625 -0.717 2.166", "H -0.960 -3.037 1.860", "H 1.748 -0.421 3.511", "H 1.809 -2.526 2.540", "H 3.230 -0.867 1.780", "H -0.826 2.025 0.283", "H 0.406 0.806 1.419", "H -0.537 1.726 2.251", "H -2.118 2.877 -0.277", "H -1.767 1.480 -1.065", "H -2.038 0.278 -2.677", "H -1.809 -0.460 -1.326"]}, "run_times": ["search by a learned potential (OrbMol-v2) plus a model of solvation (27 atoms): 613 s on 32 vCPUs (AMD EPYC).", "convergence of saddles, with the descents to their ends, by B3LYP-D4 in C-PCM water, in PySCF, 4 runs (27 atoms): 642 to 1,168 s each on 8 vCPUs (AMD EPYC).", "relaxation of the lowest candidates by B3LYP-D4 in C-PCM water, in PySCF, 4 runs (27 atoms): 485 to 933 s each on 8 vCPUs (AMD EPYC).", "vibrations by B3LYP-D4 in C-PCM water, in PySCF, 10 runs (13 to 27 atoms): 113 to 1,010 s each on 16 vCPUs (AMD EPYC, Intel Xeon).", "search by a learned potential (OrbMol-v2) plus a model of solvation, 3 runs (11 to 16 atoms): 126 to 238 s each on 16 vCPUs (AMD EPYC).", "relaxation of the lowest candidates by B3LYP-D4 in C-PCM water, in PySCF, 5 runs (2 to 16 atoms): 12 to 241 s each on 4 vCPUs (AMD EPYC).", "vibrations by B3LYP-D4 in C-PCM water, in PySCF, 3 runs (2 to 11 atoms): 7 to 113 s each on 4 vCPUs (AMD EPYC).", "search by a learned potential (OrbMol-v2) plus a model of solvation, 2 runs (2 to 5 atoms): 11 to 16 s each on 4 vCPUs (AMD EPYC).", "def2-TZVPD single points in PySCF, in four functionals in SMD water, and in ωB97M-V also in C-PCM and a vacuum, 13 runs (2 to 27 atoms): 11 to 1,137 s each on 4 vCPUs (AMD EPYC)."]}